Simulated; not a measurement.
{"formula": "Ag2Al2SeS3", "space_group": "C2", "property": "point defect", "of": {"defect": "Se on S's site", "site": ["S", "4c", 0.2508, 0.267, 0.7026]}, "method": {"name": "r²SCAN supercell at one k-point, searched from several starting structures in PBEsol, corrected for its size, and set against HSE06's band edges", "program": "VASP 6.6.1, with our DFT code for the band edges and the permittivity, and pydefect 0.10.1 for the correction", "known_error": "This sort of defect wasn't checked systematically, but donors' levels deeper than 0.1 eV were 0.4 eV from measured ones on average, and anion vacancies' 0.6 eV; formation energies were 0.5 eV off for Schottky and Frenkel pairs, nearly all in halides, and a like calculation of neutral oxygen vacancies was 0.8 eV off."}, "notes": ["An electron that might trap itself beside it wasn't sought. Only the nearest neighbours are listed, so longer bonds may be left out. HSE06 often makes so wide a gap too narrow, by a few tenths of an eV or, in the widest, by over 2 eV, so levels may lie further from one edge or both than is given, and one just inside the true gap may be missed. The edges' error also passes into the formation energies of charged states, and of those with a shallow or localised carrier.", "The remaining notes are on the crystal's structure and ground state.", "r²SCAN puts Cu's and Ag's filled d levels too high, so such a compound's gap is typically 0.6 to 1.1 eV too narrow, and can close."], "structure": {"cell": {"a": 11.923, "b": 5.751, "c": 5.847, "beta": 118.53}, "sites": [["Ag", "4c", 0.1339, 0, 0.871], ["Al", "4c", 0.127, 0.5177, 0.3822], ["Se", "2a", 0, 0.2957, 0], ["S", "2b", 0, 0.7198, 0.5], ["S", "4c", 0.2508, 0.267, 0.7026]], "relaxed_in": "r²SCAN", "starting_structure": "a calculated one from the Open Quantum Materials Database"}, "values": {"host_band_gap_eV": 2.91, "stable_charges": [0], "transition_levels": [], "formation_energy_with_fermi_level_at_valence_band_top_eV": {"0": 0.02}, "formation_energy_with_fermi_level_in_mid_gap_eV": 0.02, "growth_for_these_energies": {"favours_the_defect": "most", "chemical_potentials_from_elements_at_0_K_eV": {"Se": -0.74, "S": -1.08}, "in_equilibrium_with": ["solid AgAlSe₂ from the Materials Project"]}}, "ground_state": {"method": "r²SCAN", "program": "our DFT code", "energy_above_hull_meV_per_atom": 3, "magnetic_order": "none"}, "notes_on_the_results": {"notes": ["Charges from +2 to −2 were calculated, in a supercell of 48 atoms whose images lie 10.5 Å apart. There, at one mean-value k-point, away from Γ, VASP relaxed 14 defect structures with PBEsol, and then, with r²SCAN, the best at each charge that the defect held. A relaxation stops, often at its first step in the second functional, once it is predicted to gain under 4 meV more in the first or 8 meV in the second, and that gain is counted. One that runs out of steps may have up to 50 meV left. The size correction (after Kumagai and Oba) uses a static permittivity of 7.7 to 8.0 by axis. Of two sites it is on the one that is lowest at a charge of 0, by 0.01 eV in PBEsol. Its other charges were started only there, and on another site its levels may differ.", "Aligned by the mean electrostatic potential, HSE06's valence-band top lies 0.52 eV below r²SCAN's, and its conduction-band bottom 0.11 eV above r²SCAN's, whose gap is 2.29 eV with the supercell's settings. Unless it is said below, a deep level stays put while those edges move, so its depth changes by that edge's shift.", "The defect is neutral at every Fermi level, with no level in the gap.", "At a charge of 0, it has 2 Al at 2.38 Å and 2 Ag at 2.66 Å, where S had 2 Al at 2.26 Å and 2 Ag at 2.57 Å.", "These energies put the crystal 3 meV per atom above its competing phases of other formulas, which is within the functional's error, so it is taken as level with them, which narrows the chemical potentials' range or fixes them."]}, "run_times": {"this_property": ["Our DFT code, r²SCAN single point (8 atoms, 60 k-points): 9 s on 4 vCPUs (AMD EPYC).", "Our DFT code, HSE06 single point with band energies (8 atoms, 60 k-points, bands at 3 k-points): 57 s on 16 vCPUs (AMD EPYC).", "Our DFT code, r²SCAN single point with band energies (8 atoms, 5×5×5 k-mesh, bands at 4 k-points): 13 s on 4 vCPUs (AMD EPYC).", "Our DFT code, r²SCAN DFPT Γ-point phonons, permittivity and Born charges with their ground state (8 atoms, 96 k-points, further k-points of its own for the field's response): 37 s on 16 vCPUs (AMD EPYC).", "pydefect, finite-size charge corrections, 12 runs: 2 s each on 4 vCPUs (AMD EPYC), summing to 24 s.", "Its runs, timed or not, include those on the perfect crystal, and any on an element, but not those behind its hull of competing phases."]}}